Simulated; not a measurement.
{"formula": "VO(HPO4)·2H2O", "space_group": "P2_1/c", "property": "a calculation that gave no result", "of": {"calculation": "magnetocrystalline anisotropy", "settings": {"functional": "r2SCAN", "self-consistent": false}}, "method": {"name": "magnetocrystalline anisotropy, for the crystal as relaxed in r²SCAN+U+rVV10 (U = 1 eV on V)", "program": "dft"}, "notes": ["The remaining notes are on the crystal's structure and ground state.", "r²SCAN+U+rVV10 can choose the wrong magnetic order, or give one to a crystal that really has none.", "A U can give moments to a compound with one d electron that really has none, as it does the metal SrVO₃, and VO₂, whose ions really pair."], "structure": {"cell": {"a": 7.401, "b": 7.201, "c": 9.448, "beta": 94.39}, "sites": [["V", "4e", 0.024, 0.1405, 0.2539], ["H", "4e", 0.1833, 0.0146, 0.0413], ["H", "4e", 0.337, 0.0232, 0.1685], ["H", "4e", 0.3596, 0.0182, 0.7463], ["H", "4e", 0.4807, 0.6697, 0.8882], ["H", "4e", 0.447, 0.1744, 0.8481], ["P", "4e", 0.2264, 0.6516, 0.988], ["O", "4e", 0.0636, 0.1407, 0.7879], ["O", "4e", 0.1217, 0.6785, 0.428], ["O", "4e", 0.1781, 0.475, 0.9067], ["O", "4e", 0.2049, 0.6338, 0.1471], ["O", "4e", 0.226, 0.0853, 0.1265], ["O", "4e", 0.4353, 0.6939, 0.983], ["O", "4e", 0.4703, 0.0902, 0.7712]], "relaxed_in": "r²SCAN+U+rVV10 (U = 1 eV on V)", "starting_structure": "a measured one from the Crystallography Open Database"}, "ground_state": {"method": "r²SCAN+U+rVV10", "program": "dft", "energy_above_hull_meV_per_atom": 0, "magnetic_order": "antiferromagnetic"}, "notes_on_the_results": {"notes": ["The anisotropy is not settled, since second variation couldn't be solved, and self-consistent runs alone aren't made for an order of so low a symmetry. The finest k-mesh has 24 points, with a smearing of 0.05 eV.", "The remaining notes are on the crystal's structure and ground state.", "Its volume ends 6% smaller than in the measured structure from which it began. The calculation leaves out thermal and zero-point expansion."]}, "run_times": {"this_calculation": ["r²SCAN single point with force-theorem magnetic anisotropy, stopped by an error (56 atoms, 24 k-points, spin-polarised): 2.3 min on 16 vCPUs (AMD EPYC).", "r²SCAN single point (56 atoms, 24 k-points, spin-polarised): 63 s on 16 vCPUs (AMD EPYC).", "pymatgen, Ewald sums of magnetic dipoles: 1 s on 4 vCPUs (AMD EPYC).", "Together these used 54 vCPU-minutes."]}}